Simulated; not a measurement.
{"formula": "SrMg2Cu4", "space_group": "I4/mcm", "property": "plasma frequency and Fermi velocity", "method": {"name": "r²SCAN", "program": "The DFT code and BoltzTraP2 26.3.1", "known_error": "In our tests on 28 metals, its plasma frequencies missed the measured ones by 13% in the median and were mostly too high, most of all in the magnets Fe and FeSn, at 1.7 and 2.6 times the measured."}, "notes": ["BoltzTraP2 interpolated the bands from 3610 irreducible k-points. The sums over the Fermi surface are at 300 K, without spin–orbit coupling. The plasma frequency is Drude's, unscreened. All electrons are taken to have one mean free path λ, which isn't calculated. Correlations that make electrons heavier are left out."], "structure": {"cell": {"a": 8.028, "c": 8.01}, "sites": [["Sr", "4a", 0, 0, 0.25], ["Mg", "8h", 0.1727, 0.6727, 0], ["Cu", "16l", 0.1208, 0.6208, 0.345]], "relaxed_in": "r²SCAN", "starting_structure": "a calculated one from the Alexandria database"}, "values": {"plasma_frequency_eV": 5.06, "rms_fermi_velocity_1e5_m_per_s": 6.26, "resistivity_times_mean_free_path_1e-16_ohm_m2": 12.7, "lowest_plasma_frequency_eV": 4.63, "highest_plasma_frequency_eV": 5.81, "resistivity_times_mean_free_path_along_best_axis_1e-16_ohm_m2": 9.62, "resistivity_times_mean_free_path_along_worst_axis_1e-16_ohm_m2": 15.1}, "ground_state": {"method": "r²SCAN", "program": "dft", "energy_above_hull_meV_per_atom": 61, "magnetic_order": "none"}, "notes_on_the_results": {"notes": ["The plasma frequency is 4.63 eV in the ab plane and 5.81 along c, with a root mean square of 5.06. On their own k-mesh, these sums have 0.46 states per eV and atom at the Fermi level.", "The resistivity times λ is 15.1 × 10⁻¹⁶ Ω m² in the ab plane and 9.62 along c, with a harmonic mean of 12.7."]}, "run_times": {"this_property": ["r²SCAN single point with band energies (14 atoms, 192 k-points, bands at 36 k-points): 33 s on 4 vCPUs (Intel Xeon).", "r²SCAN single point with band energies, 15 runs (14 atoms, 192 k-points): from 14 s (bands at 84 k-points) to 81 s (bands at 320 k-points) on 16 vCPUs, summing to 11 min.", "BoltzTraP2, band interpolation and Boltzmann transport, 5 runs (14 atoms, 7 bands): from 4 s (36 irreducible k-points) to 12 s (1,269 irreducible k-points) on 4 vCPUs (Intel Xeon), summing to 35 s.", "BoltzTraP2, band interpolation and Boltzmann transport (14 atoms, 7 bands, 3,610 irreducible k-points): 62 s on 32 vCPUs (Intel Xeon).", "Together these used 3.6 vCPU-hours."]}}